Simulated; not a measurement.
{"formula": "NdOCl", "space_group": "P4/nmm", "property": "lattice thermal conductivity", "of": {"temperature_K": 600}, "method": {"name": "the phonons' Boltzmann equation with three-phonon, four-phonon and isotope scattering, and wave-like tunnelling between branches, on forces from r²SCAN", "program": "Our DFT code, phono3py 4.13 and FourPhonon 1.3, with our own scripts for the force constants", "known_error": "In our test of r²SCAN near 300 K on 7 crystals with such strongly damped phonons, it was typically a factor of 1.4 from the measured value, and mostly too low."}, "notes": ["The conductivity is a mean over directions, for the perfect lattice as it is at 0 K, whether or not that survives to this temperature.", "The force constants were fitted to the forces in 108 randomly displaced supercells, with Born charges found by perturbation theory in our DFT code with r²SCAN.", "The strongest bonds set the cubic forces' share, which says little of a loosely held atom.", "The carriers' medians are weighted by the heat that each mode carries, and that of the free path needn't be the product of the other two. These medians follow whichever modes still carry the heat, so more scattering can raise them.", "The carriers' speed along a direction is only its part that way, and the figures that name no direction are of the mean.", "Branches are counted from the lowest at each wavevector.", "The phonons' mesh has 2,025 wavevectors, and a listed mode's share of the heat is that of all its equivalent wavevectors together. The modes nearest Γ also stand for the longer waves that the mesh misses, so their shares, and those of the lowest frequencies, depend on the mesh. The four-phonon rates are sampled at random, so the lifetime and share of a mode that is scattered mostly that way can be far off.", "Tunnelling between branches is in the conductivity, and is left out of the shares of the heat and of the medians.", "The grains' walls are taken to scatter every phonon. The values by axis within one grain have the bulk crystal's tunnelling.", "The 4f levels of Nd, which scatter phonons and hold heat in a real crystal, are left out.", "Wavevectors q are in the reciprocal axes of the conventional cell.", "Our tests of these vibrations against measurement had no crystal with a partly filled 4f shell in the core.", "The remaining notes are on the crystal's structure and ground state.", "Nd is calculated as trivalent, with its 4f electrons held in the core, so their moment and levels are left out. Its PAW file is pslibrary's, regenerated with an added f projector that was set by agreement with VASP.", "The gap in r²SCAN is usually too narrow, but the 4f levels that are left out, above all Pr's and Tb's, can really lie inside a wide gap, and make the real one narrower still."], "caution": "Some of these results are doubtful; see the notes after them.", "structure": {"origin_choice": 2, "cell": {"a": 4.051, "c": 6.805}, "sites": [["Nd", "2c", 0.25, 0.25, 0.1739], ["O", "2a", 0.75, 0.25, 0], ["Cl", "2c", 0.25, 0.25, 0.6284]], "relaxed_in": "r²SCAN", "starting_structure": "a measured one from the Crystallography Open Database"}, "values": {"conductivity_W_per_m_K": 2.9, "conductivity_by_axis_W_per_m_K": {"a": 3.8, "b": 3.8, "c": 1.1}, "isotopically_pure_conductivity_W_per_m_K": 2.9, "conductivity_in_100_nm_grains_W_per_m_K": 2.5, "conductivity_by_axis_within_one_100_nm_grain_W_per_m_K": {"a": 3.3, "b": 3.3, "c": 0.89}, "frequency_below_which_heat_is_carried_in_100_nm_grains_cm-1": {"50%": 97, "90%": 418}, "percent_of_heat_by_the_lowest_three_branches_in_100_nm_grains": 53, "lattice_thermal_diffusivity_mm2_per_s": 1.3, "isochoric_heat_capacity_MJ_per_m3_K": 2.15, "heat_carriers": {"median_free_path_nm": 4.4, "median_speed_km_per_s": 2.6, "median_lifetime_ps": 2.1, "percent_of_heat_capacity_that_carries_half_the_heat": 5.4}, "heat_carriers_along_the_best_direction": {"median_speed_km_per_s": 2.2, "median_lifetime_ps": 2.0, "percent_of_heat_capacity_that_carries_half_the_heat": 3.7}, "heat_carriers_along_the_worst_direction": {"median_speed_km_per_s": 1.7, "median_lifetime_ps": 4.3, "percent_of_heat_capacity_that_carries_half_the_heat": 0.47}, "frequency_below_which_heat_is_carried_cm-1": {"50%": 85, "90%": 415}, "percent_of_heat_by_frequency_cm-1": {"0 to 50": 27, "50 to 100": 30, "100 to 150": 11, "150 to 200": 8, "200 to 250": 0, "250 to 300": 0, "300 to 350": 1, "350 to 400": 9, "400 to 450": 10, "over 450": 4}, "percent_of_heat_by_branch": {"1": 17, "2": 24, "3": 18, "4": 1, "5": 3, "6": 3, "7 to 18": 34}, "modes_that_carry_the_most_heat": [{"branch": 3, "at": "q = (1/15, 0, 0)", "equivalent_wavevectors": 4, "frequency_cm-1": 28, "speed_km_per_s": 5.0, "lifetime_ps": 26, "percent_of_heat": 3.4}, {"branch": 2, "at": "q = (1/15, 1/15, 0)", "equivalent_wavevectors": 4, "frequency_cm-1": 23, "speed_km_per_s": 3.0, "lifetime_ps": 57, "percent_of_heat": 2.2}, {"branch": 1, "at": "q = (1/15, 0, 1/9)", "equivalent_wavevectors": 8, "frequency_cm-1": 18, "speed_km_per_s": 2.3, "lifetime_ps": 37, "percent_of_heat": 1.7}, {"branch": 3, "at": "q = (1/15, 0, 1/9)", "equivalent_wavevectors": 8, "frequency_cm-1": 36, "speed_km_per_s": 4.5, "lifetime_ps": 6.7, "percent_of_heat": 1.2}, {"branch": 2, "at": "q = (1/15, 1/15, 1/9)", "equivalent_wavevectors": 8, "frequency_cm-1": 27, "speed_km_per_s": 2.8, "lifetime_ps": 19, "percent_of_heat": 1.2}, {"branch": 2, "at": "q = (1/15, 0, 0)", "equivalent_wavevectors": 4, "frequency_cm-1": 18, "speed_km_per_s": 3.2, "lifetime_ps": 22, "percent_of_heat": 1.1}, {"branch": 3, "at": "q = (0, 0, 1/9)", "equivalent_wavevectors": 2, "frequency_cm-1": 23, "speed_km_per_s": 4.1, "lifetime_ps": 26, "percent_of_heat": 1.1}, {"branch": 2, "at": "q = (2/15, 1/15, 1/9)", "equivalent_wavevectors": 16, "frequency_cm-1": 40, "speed_km_per_s": 2.9, "lifetime_ps": 9.7, "percent_of_heat": 1.1}], "heat_capacity_weighted_anharmonic_linewidth_percent_of_frequency": 4.7, "cubic_forces_at_classical_thermal_displacements_percent_of_harmonic": 20, "four_phonon_percent_of_heat_carrying_phonons_scattering": 16, "tunnelling_percent_of_conductivity": 7}, "ground_state": {"method": "r²SCAN", "program": "our DFT code", "energy_above_hull_meV_per_atom": 0, "magnetic_order_without_4f_moments": "none"}, "notes_on_the_results": {"notes": ["The conductivity would be 22% higher without four-phonon scattering, and 2% lower in the relaxation-time approximation.", "Our own correction for the longest sound waves, which phono3py's mesh samples poorly, gives 6% of the conductivity.", "Tunnelling isn't calculated again for the mean values without four-phonon scattering, with one isotope of each element and in grains, but is held at 0.20 W/(m K).", "By the fitted force constants, the lowest optical mode at Γ is 109 cm⁻¹, moving the atoms mostly perpendicular to c, with 81% of its kinetic energy on Cl and 18% on Nd; and the lowest mode of the waves that double the cell, at Z, is 41 cm⁻¹, moving the atoms mostly perpendicular to c, with 90% of its kinetic energy on Nd.", "At 600 K its phonons are strongly damped. Heat then also shifts their frequencies, which is left out, and can change the value by a third or more.", "A separate calculation of its harmonic spectrum, by frozen waves, found no imaginary mode at its own wavevectors."]}, "run_times": {"this_property": ["Drawing of randomly displaced supercells: 1 s on 4 vCPUs (AMD EPYC).", "Our DFT code, r²SCAN single point, 112 runs: from 7 s (18 atoms, 6 k-points) to 31 s (30 atoms, 12 k-points) on 4 vCPUs (AMD EPYC), summing to 29 min.", "Our DFT code, r²SCAN DFPT permittivity and Born charges with their ground state (6 atoms, 96 k-points, 384-point k-mesh for the field's response in a reduced basis, 864-point k-mesh for the sum of the electric susceptibility): 85 s on 4 vCPUs (AMD EPYC).", "phono3py and FourPhonon, phonon Boltzmann transport with three-phonon scattering and randomly sampled four-phonon processes, after a fit of force constants to given forces (6 atoms, 2,025 three-phonon q-points): 4.4 min on 16 vCPUs (AMD EPYC).", "Together these used 3.2 vCPU-hours."]}}